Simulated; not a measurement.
{"series": "Ions by the loss of H from TiH₄₋ₙClₙ, in the gas", "what_changes": "the number of H ligands that Cl replaces, n", "about": "These values are gathered from the members' own records, and the series may have further members that aren't given here. A pair of members is compared in the methods that have both. The methods disagree on it if two put it in opposite orders, each by more than any stated margin, and it's otherwise too close to tell if one is within that margin. Signs are counted likewise. A percentage is null where the mean size is within the margin. Agreement between methods doesn't show that they're right.", "quantities": [{"quantity": "the threshold at 0 K of dissociative attachment, with the electron on what is lost, in eV", "methods_and_checks": ["A threshold is the least energy that an electron has to bring for the parts at rest, with no barrier or resonance calculated, and a negative one means that the step gives out energy. Single points in PySCF, in a triple-zeta basis with diffuse functions (quadruple zeta for CCSD(T)), on ωB97X-D3(BJ) structures, with a shared spin–orbit shift and, unless the value is vertical, zero-point energy. A member may never have been made. Each ion has the lowest form that any start reached. Other isomers weren't searched for, and may lie lower. Thresholds of attachment aren't checked against measurements."], "members": [{"member": "e⁻ + TiH4 → TiH3 + H⁻", "ωB97M-V": 1.49, "PBE0-D3(BJ)": 1.61, "r²SCAN-D4": 1.76, "B2GP-PLYP-D3(BJ)": 1.76, "CCSD(T)": 1.66}, {"member": "e⁻ + TiH3Cl → TiH2Cl + H⁻", "ωB97M-V": 1.44, "PBE0-D3(BJ)": 1.58, "r²SCAN-D4": 1.74, "B2GP-PLYP-D3(BJ)": 1.74, "CCSD(T)": 1.64}, {"member": "e⁻ + TiH2Cl2 → TiHCl2 + H⁻", "ωB97M-V": 1.36, "PBE0-D3(BJ)": 1.51, "r²SCAN-D4": 1.68, "B2GP-PLYP-D3(BJ)": 1.7, "CCSD(T)": 1.6}, {"member": "e⁻ + TiHCl3 → TiCl3 + H⁻", "ωB97M-V": 1.25, "PBE0-D3(BJ)": 1.41, "r²SCAN-D4": 1.59, "B2GP-PLYP-D3(BJ)": 1.65, "CCSD(T)": 1.54}], "agreement": {"margin": 0.05, "all methods": {"on_each_member's_sign": {"agree": 4, "disagree": 0}, "on_each_pair's_order": {"agree": 3, "disagree": 0, "too_close_to_tell": 3}}, "PBE0-D3(BJ) against ωB97M-V": {"on_each_member's_sign": {"agree": 4, "disagree": 0}, "on_each_pair's_order": {"agree": 5, "disagree": 0, "too_close_to_tell": 1}, "mean_difference": 0.143, "mean_absolute_difference_as_percent_of_the_mean_size": 10.3, "mean_absolute_difference_in_changes_between_members_as_percent_of_their_mean_size": 16.2}, "r²SCAN-D4 against ωB97M-V": {"on_each_member's_sign": {"agree": 4, "disagree": 0}, "on_each_pair's_order": {"agree": 5, "disagree": 0, "too_close_to_tell": 1}, "mean_difference": 0.307, "mean_absolute_difference_as_percent_of_the_mean_size": 22.2, "mean_absolute_difference_in_changes_between_members_as_percent_of_their_mean_size": 28.8}, "B2GP-PLYP-D3(BJ) against ωB97M-V": {"on_each_member's_sign": {"agree": 4, "disagree": 0}, "on_each_pair's_order": {"agree": 3, "disagree": 0, "too_close_to_tell": 3}, "mean_difference": 0.327, "mean_absolute_difference_as_percent_of_the_mean_size": 23.6, "mean_absolute_difference_in_changes_between_members_as_percent_of_their_mean_size": 53.7}, "CCSD(T) against ωB97M-V": {"on_each_member's_sign": {"agree": 4, "disagree": 0}, "on_each_pair's_order": {"agree": 4, "disagree": 0, "too_close_to_tell": 2}, "mean_difference": 0.225, "mean_absolute_difference_as_percent_of_the_mean_size": 16.2, "mean_absolute_difference_in_changes_between_members_as_percent_of_their_mean_size": 50.0}}}, {"quantity": "the threshold at 0 K of dissociative ionisation, in eV", "methods_and_checks": ["A threshold is the least energy that an electron has to bring for the parts at rest, with no barrier or resonance calculated, and a negative one means that the step gives out energy. Single points in PySCF, in a triple-zeta basis with diffuse functions (quadruple zeta for CCSD(T)), on ωB97X-D3(BJ) structures, with a shared spin–orbit shift and, unless the value is vertical, zero-point energy. A member may never have been made. Each ion has the lowest form that any start reached. Other isomers weren't searched for, and may lie lower. The check that follows covers only the members that are marked as within it. On 16 measured thresholds of dissociative ionisation (of halomethanes, three hydrides and three carbonyls), ωB97M-V is off by a mean of 0.25 eV (2.1%), which passes the limit of 3% that was set beforehand, as do its trends."], "members": [{"member": "e⁻ + TiH4 → TiH3⁺ (rearranged) + H + 2 e⁻", "note": "TiH3⁺ has 1 new H–H contact at a bonding distance (0.77 Å). So this value isn't comparable with an intact ion's.", "ωB97M-V": 9.32, "PBE0-D3(BJ)": 9.24, "r²SCAN-D4": 9.64, "B2GP-PLYP-D3(BJ)": 9.27, "CCSD(T)": 9.62}, {"member": "e⁻ + TiH3Cl → TiH2Cl⁺ (rearranged) + H + 2 e⁻", "note": "TiH2Cl⁺ has 1 new H–H contact at a bonding distance (0.77 Å). So this value isn't comparable with an intact ion's.", "ωB97M-V": 9.61, "PBE0-D3(BJ)": 9.54, "r²SCAN-D4": 9.93, "B2GP-PLYP-D3(BJ)": 9.62, "CCSD(T)": 9.96}, {"member": "e⁻ + TiH2Cl2 → TiHCl2⁺ + H + 2 e⁻", "note": "The triplet of TiHCl2⁺ lies too close to its singlet to be sure of its spin.", "ωB97M-V": 10.95, "PBE0-D3(BJ)": 10.77, "r²SCAN-D4": 10.78, "B2GP-PLYP-D3(BJ)": 10.78, "CCSD(T)": 10.89}, {"member": "e⁻ + TiHCl3 → TiCl3⁺ + H + 2 e⁻", "ωB97M-V": 11.19, "PBE0-D3(BJ)": 10.97, "r²SCAN-D4": 10.93, "B2GP-PLYP-D3(BJ)": 10.92, "CCSD(T)": 11.11}], "agreement": {"margin": 0.05, "all methods": {"on_each_member's_sign": {"agree": 4, "disagree": 0}, "on_each_pair's_order": {"agree": 6, "disagree": 0}}, "PBE0-D3(BJ) against ωB97M-V": {"on_each_member's_sign": {"agree": 4, "disagree": 0}, "on_each_pair's_order": {"agree": 6, "disagree": 0}, "mean_difference": -0.137, "mean_absolute_difference_as_percent_of_the_mean_size": 1.3, "mean_absolute_difference_in_changes_between_members_as_percent_of_their_mean_size": 7.9}, "r²SCAN-D4 against ωB97M-V": {"on_each_member's_sign": {"agree": 4, "disagree": 0}, "on_each_pair's_order": {"agree": 6, "disagree": 0}, "mean_difference": 0.0525, "mean_absolute_difference_as_percent_of_the_mean_size": 2.6, "mean_absolute_difference_in_changes_between_members_as_percent_of_their_mean_size": 32.1}, "B2GP-PLYP-D3(BJ) against ωB97M-V": {"on_each_member's_sign": {"agree": 4, "disagree": 0}, "on_each_pair's_order": {"agree": 6, "disagree": 0}, "mean_difference": -0.12, "mean_absolute_difference_as_percent_of_the_mean_size": 1.2, "mean_absolute_difference_in_changes_between_members_as_percent_of_their_mean_size": 13.8}, "CCSD(T) against ωB97M-V": {"on_each_member's_sign": {"agree": 4, "disagree": 0}, "on_each_pair's_order": {"agree": 6, "disagree": 0}, "mean_difference": 0.128, "mean_absolute_difference_as_percent_of_the_mean_size": 1.9, "mean_absolute_difference_in_changes_between_members_as_percent_of_their_mean_size": 23.7}}}, {"quantity": "the threshold at 0 K of dissociative attachment, with the electron on what remains, in eV", "methods_and_checks": ["A threshold is the least energy that an electron has to bring for the parts at rest, with no barrier or resonance calculated, and a negative one means that the step gives out energy. Single points in PySCF, in a triple-zeta basis with diffuse functions (quadruple zeta for CCSD(T)), on ωB97X-D3(BJ) structures, with a shared spin–orbit shift and, unless the value is vertical, zero-point energy. A member may never have been made. Each ion has the lowest form that any start reached. Other isomers weren't searched for, and may lie lower. Thresholds of attachment aren't checked against measurements."], "members": [{"member": "e⁻ + TiH4 → TiH3⁻ + H", "ωB97M-V": 1.05, "PBE0-D3(BJ)": 1.01, "r²SCAN-D4": 1.29, "B2GP-PLYP-D3(BJ)": 1.18, "CCSD(T)": 1.27}, {"member": "e⁻ + TiH3Cl → TiH2Cl⁻ + H", "ωB97M-V": 0.6, "PBE0-D3(BJ)": 0.6, "r²SCAN-D4": 0.92, "B2GP-PLYP-D3(BJ)": 0.78, "CCSD(T)": 0.9}, {"member": "e⁻ + TiH2Cl2 → TiHCl2⁻ + H", "note": "ωB97M-V is 0.38 eV from CCSD(T) for this value, so the main value is unsure.", "ωB97M-V": 0.23, "PBE0-D3(BJ)": 0.28, "r²SCAN-D4": 0.66, "B2GP-PLYP-D3(BJ)": 0.46, "CCSD(T)": 0.61}, {"member": "e⁻ + TiHCl3 → TiCl3⁻ + H", "note": "ωB97M-V is 0.46 eV from CCSD(T) for this value, so the main value is unsure. CCSD(T) is unsure, since its triples move it by 0.69 eV for this value.", "ωB97M-V": -0.16, "PBE0-D3(BJ)": -0.04, "r²SCAN-D4": 0.43, "B2GP-PLYP-D3(BJ)": 0.16, "CCSD(T)": 0.3}], "agreement": {"margin": 0.05, "all methods": {"on_each_member's_sign": {"agree": 3, "disagree": 1}, "on_each_pair's_order": {"agree": 6, "disagree": 0}}, "PBE0-D3(BJ) against ωB97M-V": {"on_each_member's_sign": {"agree": 3, "disagree": 0, "too_close_to_tell": 1}, "on_each_pair's_order": {"agree": 6, "disagree": 0}, "mean_difference": 0.0325, "mean_absolute_difference_as_percent_of_the_mean_size": 10.3, "mean_absolute_difference_in_changes_between_members_as_percent_of_their_mean_size": 13.3}, "r²SCAN-D4 against ωB97M-V": {"on_each_member's_sign": {"agree": 3, "disagree": 1}, "on_each_pair's_order": {"agree": 6, "disagree": 0}, "mean_difference": 0.395, "mean_absolute_difference_as_percent_of_the_mean_size": 77.5, "mean_absolute_difference_in_changes_between_members_as_percent_of_their_mean_size": 29.0}, "B2GP-PLYP-D3(BJ) against ωB97M-V": {"on_each_member's_sign": {"agree": 3, "disagree": 1}, "on_each_pair's_order": {"agree": 6, "disagree": 0}, "mean_difference": 0.215, "mean_absolute_difference_as_percent_of_the_mean_size": 42.2, "mean_absolute_difference_in_changes_between_members_as_percent_of_their_mean_size": 15.5}, "CCSD(T) against ωB97M-V": {"on_each_member's_sign": {"agree": 3, "disagree": 1}, "on_each_pair's_order": {"agree": 6, "disagree": 0}, "mean_difference": 0.34, "mean_absolute_difference_as_percent_of_the_mean_size": 66.7, "mean_absolute_difference_in_changes_between_members_as_percent_of_their_mean_size": 20.0}}}]}